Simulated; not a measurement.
{"material": "amorphous SiO₂/largely crystalline HfO₂ with an oxide layer of 75% Al and 25% Gd", "family": "dipole layers between amorphous silica and largely crystalline hafnia", "design": {"dopant": "Al", "codopant": "Gd", "share": 25}, "added_cations_1e14_per_cm2": {"Al": 5.44, "Gd": 1.81}, "method": "Learned potentials made this structure. NEP89 quenched the two films, and PET-MAD relaxed them, and then, with every mass set to 25 u, melted the middle of the stack at 5000 K, held it at 3200 K for 4.5 ps, cooled it to 1400 K in 9 ps and then to 100 K, and relaxed it. r²SCAN in VASP at 420 eV (PAW, Γ point, dipole correction) then relaxed it for up to 12 steps, towards 0.12 eV/Å. Atoms tagged 0 stayed where the potentials put them, and those tagged 2 moved as one body. A threshold shift is the vacuum step of a blank, which is the same stack with a layer of HfO₂, less this stack's. The learned potential is poor for open 4f shells, so it melted Y in place of Gd, and only the DFT relaxation tells the two apart. There Gd is trivalent, with its 4f electrons held in the core, so their levels are left out of the gap. Our DFT code has no PAW file of Eu, Gd or Yb with 4f in the core, so VASP calculated these cells. The undoped ones are our DFT code's.", "check_against_measurements": "This method missed its check: for six elements, differences between mean shifts were 0.32 V off, where 0.25 was allowed and predicting no change gives 0.44. That supports a large change's direction, and not its size. The other quantities are unchecked. Measured with Al alone, in other stacks: +40 mV for each 10¹⁴/cm² (Suarez-Segovia et al., IEEE Electron Device Letters), and +0.12 V for 0.56 nm of its oxide (Zheng et al., IEEE Transactions on Electron Devices, 2022). Measured with Gd alone, in other stacks: about −0.35 V from a cap of unknown dose, though +0.11 V without the gate's silicon overlayer (Caraveo-Frescas et al., Applied Physics Letters, 2012).", "limits": "There is no silicon channel, gate metal or fixed charge, and the layer was put at the interface by hand. The potentials have no explicit long-range electrostatics. PET-MAD's energies favour large dipoles more than r²SCAN's do, so it probably exaggerates differences between layers. The slab's free faces can set its gap. The melt's height is fixed by an assumed volume for each oxide, which the added thickness mostly repeats.", "note": "This is one small glass. Its step scatters from glass to glass by 0.6 to 1.2 V, depending on the layer, so only the mean of many is a prediction. A state's shares are of its weight inside VASP's PAW spheres, and another division would give other shares.", "zero_of_the_shifts": "The blank only adds HfO₂ to HfO₂, which should shift nothing, yet its vacuum step lies 0.26 ± 0.05 V from that of the stack with no layer, for an unknown cause. So the zero of these shifts is unsure by about that much, and those from the blank were mostly more negative than the measured ones. This layer's mean shift is negative from the blank and positive from the stack with no layer, so the calculation doesn't show which way it moves a threshold.", "threshold_shift_of_all_cells_V": {"mean": -0.094, "standard_error": 0.076, "cells": 127, "mean_from_the_stack_with_no_layer": 0.171}, "r2SCAN": {"vacuum_step_hafnia_less_silica_eV": -1.818, "slab_gap_eV": 3.844, "highest_filled_state_shares": {"O": 0.97, "Si": 0.01, "Hf": 0.0, "Al": 0.0, "Gd": 0.02}, "lowest_empty_state_shares": {"O": 0.16, "Si": 0.0, "Hf": 0.84, "Al": 0.0, "Gd": 0.0}, "threshold_shift_V": 0.318, "largest_force_left_eV_per_angstrom": 0.056, "dopants": {"Al": {"effective_coordination_number": 3.91, "oxygen_bond_angstrom": 1.773, "share_of_its_oxygens_on_Si": 0.55, "share_of_its_oxygens_on_Hf": 0.55}, "Gd": {"effective_coordination_number": 3.96, "oxygen_bond_angstrom": 2.212, "share_of_its_oxygens_on_Si": 0.67, "share_of_its_oxygens_on_Hf": 0.33}}, "Si_O_Si_bridges": 37, "oxygens_on_one_Si": 22, "O_O_bonds": 0}, "structure_from_the_learned_potentials": {"cell_angstrom": [10.5, 10.5, 29.0], "elements": "O Si O O O O Si O O O Si O O O Si O O Si O Si O Si O O O Si O Si Si O Si Si O O O O Si O O O O O Si O O O O O Si Si Si Si O O O O O O O O Si O O Si Si Si O O Si O Si O O Hf O Hf Hf Hf Hf O Hf O Hf Hf O O Hf O Hf O Hf O Hf O O Hf O O O Hf O Hf O O O O O O O O O O Hf O O O O O O O O O O O Hf Hf Hf O Hf O O Hf O O O O Hf O Hf O Hf O O O O O O Al O Al Gd Al O O Al O O O Gd Al O Al O O", "tags": "01010000100110100100010101110100001000111101111011010101101111101001001111221122122112121211222211111221222112212122211112221221111212111222212111111111111111111111", "positions_angstrom": [[2.121, 7.28, 5.354], [6.046, 8.359, 10.053], [10.264, 1.556, 8.089], [2.0, 2.749, 16.021], [2.691, 8.242, 7.844], [8.355, 8.876, 6.909], [4.831, 10.38, 6.238], [0.05, 10.174, 6.129], [9.528, 3.287, 9.649], [6.27, 8.581, 8.477], [0.687, 0.964, 6.866], [6.709, 1.083, 15.3], [1.564, 2.844, 9.941], [10.127, 7.461, 5.726], [0.482, 8.324, 12.74], [0.096, 8.623, 8.141], [5.405, 4.219, 6.504], [4.693, 5.691, 10.231], [1.073, 3.748, 7.694], [0.381, 2.865, 8.849], [3.674, 9.359, 5.66], [8.487, 2.555, 10.649], [3.021, 3.514, 5.831], [9.387, 8.05, 12.545], [0.8, 4.905, 5.371], [5.511, 3.013, 18.53], [4.412, 9.567, 19.991], [7.257, 10.474, 16.364], [0.868, 6.426, 5.938], [5.563, 5.255, 11.53], [1.425, 3.586, 6.119], [3.498, 0.993, 8.461], [4.831, 1.484, 5.764], [4.603, 10.494, 7.831], [7.356, 7.918, 10.873], [6.742, 6.724, 6.747], [9.913, 8.779, 6.679], [4.023, 2.496, 8.063], [3.246, 0.594, 9.963], [0.987, 4.626, 11.752], [6.591, 1.043, 12.881], [7.766, 1.148, 10.229], [6.857, 8.356, 6.991], [1.228, 6.922, 12.981], [9.993, 5.223, 14.043], [9.106, 2.37, 12.14], [4.713, 7.38, 10.35], [1.055, 6.288, 7.557], [0.897, 5.336, 13.225], [6.983, 4.581, 12.009], [1.317, 7.613, 8.447], [7.973, 7.296, 12.261], [0.813, 2.128, 5.716], [1.222, 9.398, 11.863], [2.126, 0.716, 7.608], [8.504, 0.601, 17.166], [3.268, 4.942, 10.371], [6.137, 9.443, 5.995], [6.989, 7.47, 13.529], [1.666, 7.544, 9.984], [3.051, 1.634, 13.028], [3.024, 2.861, 12.005], [2.084, 4.678, 14.044], [5.452, 5.758, 7.118], [0.553, 0.255, 14.38], [3.242, 7.932, 6.326], [4.287, 6.706, 6.511], [5.54, 9.737, 10.725], [4.372, 2.923, 6.52], [5.309, 5.519, 8.724], [2.206, 3.862, 11.015], [7.209, 3.551, 10.782], [5.702, 7.192, 18.509], [9.506, 4.945, 15.982], [2.656, 3.457, 21.624], [4.407, 4.872, 22.11], [1.249, 5.969, 18.182], [9.527, 4.013, 19.332], [4.406, 10.119, 22.124], [6.161, 5.984, 21.83], [6.277, 8.9, 19.493], [9.655, 3.454, 21.628], [0.906, 4.869, 22.11], [2.555, 8.871, 19.384], [6.837, 2.197, 18.851], [2.656, 0.732, 21.828], [9.887, 8.149, 19.625], [4.405, 8.745, 23.596], [3.145, 1.181, 16.655], [7.902, 3.496, 23.583], [4.371, 5.988, 17.325], [4.188, 4.913, 15.767], [9.657, 2.203, 23.212], [2.656, 8.706, 21.64], [4.403, 3.5, 23.581], [0.908, 10.117, 22.124], [3.267, 9.819, 17.616], [1.242, 7.279, 19.737], [10.08, 8.879, 17.866], [0.15, 2.081, 16.957], [7.877, 7.635, 19.613], [7.908, 4.869, 22.114], [0.906, 6.304, 23.641], [7.857, 10.217, 19.883], [4.407, 1.06, 23.641], [6.154, 3.459, 21.626], [6.154, 8.707, 21.641], [0.944, 4.5, 19.961], [7.843, 4.812, 20.049], [0.907, 1.059, 23.642], [0.909, 3.498, 23.581], [0.605, 9.091, 14.261], [2.657, 7.45, 23.22], [2.937, 4.766, 18.299], [7.912, 6.303, 23.644], [9.656, 0.726, 21.833], [6.159, 0.732, 21.83], [8.014, 6.546, 16.196], [8.331, 4.331, 17.587], [9.685, 2.051, 18.862], [0.929, 9.808, 19.996], [9.658, 5.982, 21.826], [9.655, 8.703, 21.639], [4.406, 6.305, 23.64], [7.454, 5.96, 18.454], [7.905, 10.117, 22.126], [6.157, 2.207, 23.211], [7.08, 3.817, 13.441], [2.54, 3.198, 19.478], [1.91, 1.71, 18.33], [0.404, 6.41, 16.365], [2.657, 2.208, 23.21], [4.612, 2.26, 17.368], [2.655, 5.984, 21.825], [6.137, 9.871, 17.483], [4.459, 3.059, 19.781], [8.214, 2.138, 13.866], [7.907, 1.058, 23.646], [9.658, 7.45, 23.22], [0.907, 8.745, 23.596], [6.158, 7.452, 23.221], [2.862, 7.286, 17.83], [7.902, 8.744, 23.597], [5.2, 7.632, 15.981], [0.31, 4.076, 17.509], [7.684, 9.096, 15.6], [5.753, 4.628, 18.159], [6.499, 0.57, 11.222], [1.589, 1.147, 13.521], [6.826, 7.55, 15.24], [9.82, 8.282, 15.957], [4.626, 9.184, 16.634], [9.432, 2.902, 15.502], [9.689, 6.167, 18.767], [3.092, 3.798, 15.067], [4.359, 10.408, 15.406], [8.137, 5.726, 11.95], [0.962, 0.43, 15.976], [2.989, 9.135, 10.74], [5.249, 0.854, 14.128], [9.508, 0.584, 14.189], [8.174, 1.111, 18.843], [3.921, 2.273, 14.366], [4.057, 0.415, 12.748]]}, "structure_after_r2SCAN": {"cell_angstrom": [10.5, 10.5, 29.0], "elements": "O Si O O O O Si O O O Si O O O Si O O Si O Si O Si O O O Si O Si Si O Si Si O O O O Si O O O O O Si O O O O O Si Si Si Si O O O O O O O O Si O O Si Si Si O O Si O Si O O Hf O Hf Hf Hf Hf O Hf O Hf Hf O O Hf O Hf O Hf O Hf O O Hf O O O Hf O Hf O O O O O O O O O O Hf O O O O O O O O O O O Hf Hf Hf O Hf O O Hf O O O O Hf O Hf O Hf O O O O O O Al O Al Gd Al O O Al O O O Gd Al O Al O O", "tags": "01010000100110100100010101110100001000111101111011010101101111101001001111221122122112121211222211111221222112212122211112221221111212111222212111111111111111111111", "positions_angstrom": [[2.121, 7.28, 5.354], [6.052, 8.457, 10.055], [10.264, 1.556, 8.089], [2.073, 3.107, 15.935], [2.691, 8.242, 7.844], [8.355, 8.876, 6.909], [4.831, 10.38, 6.238], [0.05, 10.174, 6.129], [9.529, 3.326, 9.62], [6.27, 8.581, 8.477], [0.687, 0.964, 6.866], [6.709, 1.432, 15.312], [1.547, 2.914, 9.966], [10.127, 7.461, 5.726], [0.437, 8.57, 12.714], [0.096, 8.623, 8.141], [5.405, 4.219, 6.504], [4.696, 5.771, 10.21], [1.073, 3.748, 7.694], [0.381, 2.865, 8.849], [3.674, 9.359, 5.66], [8.479, 2.664, 10.652], [3.021, 3.514, 5.831], [9.332, 8.251, 12.686], [0.8, 4.905, 5.371], [5.586, 3.387, 18.431], [4.484, 9.908, 19.917], [7.207, 10.771, 16.34], [0.868, 6.426, 5.938], [5.536, 5.338, 11.533], [1.425, 3.586, 6.119], [3.498, 0.993, 8.461], [4.831, 1.484, 5.764], [4.603, 10.494, 7.831], [7.387, 8.077, 10.871], [6.742, 6.724, 6.747], [9.913, 8.779, 6.679], [4.023, 2.496, 8.063], [3.229, 0.633, 9.968], [0.992, 4.805, 11.699], [6.672, 1.166, 12.91], [7.72, 1.273, 10.262], [6.857, 8.356, 6.991], [1.221, 7.177, 12.875], [10.059, 5.442, 13.976], [9.11, 2.507, 12.15], [4.742, 7.453, 10.344], [1.055, 6.288, 7.557], [0.945, 5.583, 13.136], [6.983, 4.73, 12.012], [1.317, 7.613, 8.447], [7.941, 7.483, 12.288], [0.813, 2.128, 5.716], [1.082, 9.616, 11.735], [2.126, 0.716, 7.608], [8.497, 0.802, 17.127], [3.243, 5.078, 10.293], [6.137, 9.443, 5.995], [6.898, 7.682, 13.5], [1.646, 7.553, 9.99], [3.113, 1.88, 12.978], [3.085, 3.095, 11.959], [2.186, 5.01, 13.943], [5.452, 5.758, 7.118], [0.638, 0.523, 14.344], [3.242, 7.932, 6.326], [4.287, 6.706, 6.511], [5.539, 9.835, 10.724], [4.372, 2.923, 6.52], [5.309, 5.519, 8.724], [2.193, 4.015, 10.956], [7.262, 3.73, 10.777], [5.735, 7.521, 18.48], [9.54, 5.279, 15.901], [2.75, 3.82, 21.53], [4.5, 5.234, 22.016], [1.298, 6.36, 18.052], [9.608, 4.382, 19.238], [4.5, 10.481, 22.03], [6.254, 6.346, 21.736], [6.339, 9.243, 19.42], [9.749, 3.816, 21.534], [1.0, 5.231, 22.016], [2.614, 9.222, 19.318], [6.903, 2.556, 18.753], [2.75, 1.094, 21.734], [9.974, 8.48, 19.556], [4.499, 9.107, 23.501], [3.21, 1.528, 16.584], [7.996, 3.858, 23.489], [4.428, 6.326, 17.241], [4.267, 5.23, 15.698], [9.751, 2.565, 23.118], [2.749, 9.068, 21.546], [4.497, 3.862, 23.487], [1.001, 10.479, 22.03], [3.266, 10.208, 17.587], [1.331, 7.621, 19.649], [10.242, 9.202, 17.812], [0.276, 2.471, 16.872], [7.966, 8.021, 19.457], [8.002, 5.232, 22.019], [1.0, 6.666, 23.547], [7.905, 10.59, 19.819], [4.501, 1.423, 23.546], [6.247, 3.821, 21.532], [6.248, 9.069, 21.546], [1.026, 4.855, 19.868], [7.938, 5.195, 19.967], [1.001, 1.421, 23.548], [1.003, 3.86, 23.487], [0.717, 9.36, 14.209], [2.75, 7.812, 23.125], [2.98, 5.154, 18.193], [8.006, 6.665, 23.55], [9.75, 1.088, 21.738], [6.252, 1.094, 21.736], [8.017, 6.885, 16.148], [8.414, 4.702, 17.529], [9.724, 2.43, 18.719], [1.015, 10.162, 19.935], [9.752, 6.344, 21.732], [9.748, 9.065, 21.545], [4.5, 6.667, 23.545], [7.517, 6.317, 18.368], [7.999, 10.479, 22.032], [6.251, 2.569, 23.117], [7.084, 3.959, 13.443], [2.623, 3.599, 19.389], [1.987, 2.124, 18.248], [0.38, 6.779, 16.272], [2.751, 2.57, 23.115], [4.673, 2.607, 17.3], [2.749, 6.346, 21.731], [6.097, 10.17, 17.452], [4.542, 3.529, 19.686], [8.257, 2.344, 13.884], [8.001, 1.42, 23.551], [9.752, 7.812, 23.125], [1.0, 9.107, 23.501], [6.252, 7.815, 23.127], [2.934, 7.667, 17.709], [7.996, 9.106, 23.503], [5.181, 7.939, 15.947], [0.378, 4.457, 17.403], [7.587, 9.414, 15.516], [5.845, 4.986, 18.023], [6.493, 0.653, 11.269], [1.64, 1.384, 13.424], [6.788, 7.844, 15.2], [9.779, 8.701, 15.889], [4.572, 9.466, 16.619], [9.476, 3.201, 15.475], [9.781, 6.517, 18.708], [3.178, 4.125, 14.975], [4.386, 10.695, 15.378], [8.107, 5.909, 12.007], [1.076, 0.776, 15.919], [2.938, 9.167, 10.75], [5.297, 1.12, 14.113], [9.566, 0.79, 14.245], [8.233, 1.462, 18.748], [3.961, 2.539, 14.332], [4.148, 0.68, 12.722]]}, "run_times": ["melt and quench of 2 cells with the learned potential PET-MAD, 64 runs (164 atoms): 2,095 to 5,584 s each on 4 vCPUs (AMD EPYC, Intel Xeon).", "r²SCAN relaxation in VASP, 128 runs (164 atoms): 663 to 18,390 s each on 16 vCPUs (AMD EPYC, Intel Xeon).", "HSE06 single point in VASP, 4 runs (164 atoms): 1,049 to 1,639 s each on 16 vCPUs (AMD EPYC, Intel Xeon)."]}